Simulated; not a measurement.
{"formula": "Sc2RhGa2", "space_group": "P4/mbm", "property": "electric field gradients and quadrupole couplings", "method": {"name": "r²SCAN", "program": "dft", "known_error": "In our tests on 74 crystals, 83 quadrupole couplings of various elements lay typically 10% from the measured ones, and within 25% four times in five, though small ones can be far off."}, "notes": ["The gradients are for atoms at rest. Vzz is the tensor's principal value of largest size. A coupling is the size of eQVzz/h, for the isotope's tabulated quadrupole moment Q (Stone, IAEA, INDC(NDS)-0833, 2021)."], "caution": "Some of these results are doubtful; see the notes after them.", "values": {"sites": {"Sc": {"Vzz_1e21_V_per_m2": -2.03, "asymmetry": 0.42, "isotope": "45Sc", "quadrupole_coupling_size_MHz": 10.8, "highest_NQR_line_MHz": 2.27}, "Rh": {"Vzz_1e21_V_per_m2": 12.6, "asymmetry": 0.0}, "Ga": {"Vzz_1e21_V_per_m2": -2.11, "asymmetry": 0.2, "Vzz_axis": "at right angles to c", "isotope": "69Ga", "quadrupole_coupling_size_MHz": 8.71, "highest_NQR_line_MHz": 4.38}}}, "structure": {"cell": {"a": 6.71, "c": 3.9}, "sites": [["Sc", "4g", 0.1728, 0.6728, 0], ["Rh", "2b", 0, 0, 0.5], ["Ga", "4h", 0.3675, 0.8675, 0.5]], "relaxed_in": "r²SCAN", "starting_structure": "a calculated one from the Alexandria database"}, "ground_state": {"method": "r²SCAN", "program": "dft", "energy_above_hull_meV_per_atom": 82, "magnetic_order": "none"}, "notes_on_the_results": {"notes": ["By Löwdin's projections, Ga's p orbital along the axis of Vzz holds 0.93 electrons, and the two across it 0.87 each on average. These counts move charge from anions to cations, so they compare only between sites with like neighbours, and to about 0.03 electron. In our tests an imbalance of under 0.2 electron followed the gradient poorly.", "At Sc and Rh, a coarser mesh of k-points may change the gradient by up to a quarter, or by 0.04 × 10²¹ V/m² where it is small."]}, "run_times": {"this_property": ["r²SCAN single point with electric field gradients (10 atoms, 2,160 k-points): 22 s on 16 vCPUs (Intel Xeon).", "r²SCAN single point with electric field gradients (10 atoms, 1,024 k-points): 37 s on 4 vCPUs (Intel Xeon).", "r²SCAN single point (10 atoms, 504 k-points): 45 s on 4 vCPUs (Intel Xeon).", "Together these used 11 vCPU-minutes."]}}